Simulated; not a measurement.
{"formula": "HoRh2Ge2", "space_group": "I4/mmm", "property": "phonon-limited electrical resistivity", "method": {"name": "Harmonic phonons and their coupling to the electrons by linear response in r²SCAN, without spin–orbit coupling, and then the Boltzmann equation, whose result our own script scales to the converged plasma energy", "program": "our DFT code", "known_error": "In our tests it gave 0.35 to 1.6 times the measured resistivities of 37 compounds, and typically 0.85 times, but no crystal in those tests has 4f moments."}, "notes": ["The mesh of phonons stands for a supercell 12 Å wide. The electrons' smearing of 0.4 eV, with which the phonons were calculated, can hide a weak charge-density wave. For the sums over the Fermi surface, the phonons and their coupling were interpolated onto a much denser mesh.", "The resistivity that is given without an axis is the inverse of the conductivity's mean over directions, the mean free path is a mean too, and the plasma energy a root mean square.", "The 4f moments of Ho, which would scatter the carriers too, are left out.", "In our tests on 20 superconductors, λ in r²SCAN was typically 1.5 times the value inferred from experiment.", "The remaining notes are on the crystal's structure and ground state.", "Ho is calculated as trivalent, with its 4f electrons held in the core, so their moment and levels are left out. Its PAW file is pslibrary's, regenerated with an added f projector that was set by agreement with VASP."], "caution": "Some of these results are doubtful; see the notes after them.", "values": {"resistivity_300K_microohm_cm": 28, "resistivity_by_axis_300K_microohm_cm": {"a": 41, "c": 17}, "resistivity_rise_300K_percent_per_K": 0.36, "resistivity_77K_microohm_cm": 4.8, "resistivity_of_8nm_wire_along_best_of_three_axes_300K_microohm_cm": 27, "current_weighted_mean_free_path_300K_nm": 6.6, "drude_lifetime_300K_fs": 10, "electronic_thermal_conductivity_by_wiedemann_franz_300K_W_per_m_K": 26, "plasma_energy_eV": 4.2, "plasma_energy_by_axis_eV": {"a": 3.5, "c": 5.3}, "root_mean_square_fermi_speed_1e6_m_per_s": 0.46, "states_of_both_spins_at_fermi_level_per_eV_per_atom": 0.54, "electron_phonon_coupling_lambda": 0.42, "transport_electron_phonon_coupling": 0.47, "phonon_energy_below_which_half_of_the_transport_coupling_lies_meV": 12, "phonon_energy_below_which_half_of_the_resistivity_at_77K_lies_meV": 11}, "structure": {"cell": {"a": 4.097, "c": 10.261}, "sites": [["Ho", "2a", 0, 0, 0], ["Rh", "4d", 0, 0.5, 0.25], ["Ge", "4e", 0, 0, 0.3786]], "relaxed_in": "r²SCAN", "starting_structure": "a calculated one from the Materials Project"}, "ground_state": {"method": "r²SCAN", "program": "our DFT code", "energy_above_hull_meV_per_atom": 0, "magnetic_order_without_4f_moments": "none"}, "notes_on_the_results": {"notes": ["The density of states is averaged over much less than 0.1 eV, and a mean over that range differs from it.", "In μΩ cm, the resistivity is 1207 times the transport coupling, λ_tr, over the square of the plasma energy in eV, times 0.96 for how fully 300 K excites the phonons, and times 0.88 for the rest: the current favours the states that scatter least, and the bands change within kT of the Fermi level. The rise with temperature and the value at 77 K are by Ziman's formula, which at 77 K lay 10 to 80% above the full Boltzmann equation in our tests.", "The wire is a square one along c, the best of three directions at right angles, whose walls scatter every electron diffusely. Wires in other directions may differ: in our two tests on cubic metals, they gave up to 7% more in NiAl, and about twice as much in ReO₃.", "The mean free path isn't scaled to the converged plasma energy, and its convergence with the mesh for the Fermi surface wasn't checked. With an eighth of the points on the mesh for the Fermi surface, the resistivity comes out within 1%, and the wire's differs by under 1%. The density of states on the mesh for the Fermi surface is 5% above the converged one, so λ is probably about as much too high. The figure that is given for the states at the Fermi level is the converged one, and not the mesh's. The phonons' own mesh wasn't refined. At q = (0.5, 0, 0.5) in the reciprocal axes of the cell that is given, where a distortion would double the primitive cell, the phonons are merely interpolated, so an instability there could be missed."]}, "run_times": {"this_property": ["Our DFT code, r²SCAN single point, 2 runs (5 atoms): 7 s (128 k-points) and 11 s (972 k-points) on 4 vCPUs (Intel Xeon).", "Our DFT code, r²SCAN relaxation (5 atoms, 512 k-points, 2 steps): 5 s on 4 vCPUs (Intel Xeon 6975P-C).", "Our DFT code, r²SCAN DFPT electron–phonon coupling with its ground state, Boltzmann resistivity and Eliashberg equations (5 atoms, 432 k-points, 16-point q-mesh, 8,192-point fine k- and q-mesh): 38 min on 16 vCPUs (AMD EPYC).", "Together these used 10 vCPU-hours."]}}